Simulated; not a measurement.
{"formula": "Rb3Tl2Br5", "space_group": "C2/m", "property": "effective masses", "method": {"name": "r²SCAN+rVV10 without spin–orbit coupling or phonons, as the bare bands' conductivity masses, averaged over each edge's carriers at 300 K", "program": "The DFT code and BoltzTraP2 26.3.1"}, "notes": ["A carrier's mass is the harmonic mean over directions.", "The distance to the next band is the least at one k-point, among the states within 0.1 eV of the edge.", "Spin–orbit coupling on its heavy atoms can change the masses markedly.", "Coordinates of k are in the reciprocal axes of the conventional cell.", "The remaining notes are on the crystal's structure and ground state.", "Without spin–orbit coupling, the gap in r²SCAN+rVV10 of a halide of Tl or Pb is typically about 10% too narrow.", "With spin–orbit coupling a gap in r²SCAN+rVV10 is usually too narrow, so it needn't be nearer the real one than the gap without."], "caution": "Some of these results are doubtful; see the notes after them.", "structure": {"cell": {"a": 15.809, "b": 4.779, "c": 11.651, "beta": 119.36}, "sites": [["Rb", "2a", 0, 0, 0], ["Rb", "4i", 0.2015, 0, 0.7955], ["Tl", "4i", 0.4014, 0, 0.5978], ["Br", "2c", 0, 0, 0.5], ["Br", "4i", 0.1973, 0, 0.3074], ["Br", "4i", 0.4009, 0, 0.1044]], "relaxed_in": "r²SCAN+rVV10", "starting_structure": "a calculated one from the Alexandria database"}, "values": {"electron_mass_mₑ": 0.94, "electron_masses_by_direction_mₑ": {"along b": 0.39, "at 4° from a": 1.9, "at 4° from the normal to the ab plane": 9.8}, "electron_density_of_states_mass_mₑ": 2.2, "effective_density_of_conduction_states_at_300_K_per_cm3": 8.2e+19, "conduction_bottom_at": "zone-boundary point k = (1, 0, 0)", "distance_to_the_next_conduction_band_eV": 0.53, "hole_mass_mₑ": 4.1, "hole_masses_by_direction_mₑ": {"along b": 1.8, "at 2° from c": 7.1, "at 2° from the normal to the bc plane": 25}, "hole_density_of_states_mass_mₑ": 5.8, "effective_density_of_valence_states_at_300_K_per_cm3": 3.5e+20, "valence_top_at": "zone-boundary point k = (0.5, 0.5, 0)", "distance_to_the_next_valence_band_eV": 0.37}, "ground_state": {"method": "r²SCAN+rVV10", "program": "dft", "energy_above_hull_meV_per_atom": 18, "magnetic_order": "none"}, "notes_on_the_results": {"on_the_method": {"known_error": "We have no test on bands as narrow as its holes', whose masses depend strongly on the functional, and whose real carriers often hop as small polarons."}}, "run_times": {"this_property": ["r²SCAN+rVV10 single point with band energies, 6 runs (10 atoms, 30 k-points): from 3 s (bands at 43 k-points) to 24 s (bands at 256 k-points) on 16 vCPUs, summing to 67 s.", "r²SCAN+rVV10 single point with band energies (10 atoms, 30 k-points, bands at 1 k-point): 12 s on 4 vCPUs (Intel Xeon).", "BoltzTraP2, band interpolation and Boltzmann transport (10 atoms, 4 bands, 803 irreducible k-points): 19 s on 4 vCPUs (Intel Xeon).", "Together these used 20 vCPU-minutes."]}}